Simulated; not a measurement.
{"formula": "La2Pd4GeAs3", "space_group": "P-4m2", "property": "electric field gradients and quadrupole couplings", "method": {"name": "r²SCAN", "program": "dft", "known_error": "In our tests on 74 crystals, 83 quadrupole couplings of various elements lay typically 10% from the measured ones, and within 25% four times in five, though small ones can be far off."}, "notes": ["The gradients are for atoms at rest. Vzz is the tensor's principal value of largest size. A coupling is the size of eQVzz/h, for the isotope's tabulated quadrupole moment Q (Stone, IAEA, INDC(NDS)-0833, 2021). A site's number counts its element's sites in the structure's order."], "caution": "Some of these results are doubtful; see the notes after them.", "structure": {"cell": {"a": 4.392, "c": 10.156}, "sites": [["La", "2g", 0, 0.5, 0.2482], ["Pd", "1a", 0, 0, 0], ["Pd", "1b", 0.5, 0.5, 0], ["Pd", "2g", 0, 0.5, 0.6227], ["Ge", "1c", 0.5, 0.5, 0.5], ["As", "1d", 0, 0, 0.5], ["As", "2g", 0, 0.5, 0.8664]], "relaxed_in": "r²SCAN", "starting_structure": "a calculated one from the Alexandria database"}, "values": {"sites": {"La": {"Vzz_1e21_V_per_m2": -2.14, "asymmetry": 0.2, "isotope": "139La", "quadrupole_coupling_size_MHz": 10.7, "highest_NQR_line_MHz": 2.28}, "Pd1": {"Vzz_1e21_V_per_m2": null}, "Pd2": {"Vzz_1e21_V_per_m2": null}, "Pd3": {"Vzz_1e21_V_per_m2": null}, "Ge": {"Vzz_1e21_V_per_m2": -11.1, "asymmetry": 0.0, "isotope": "73Ge", "quadrupole_coupling_size_MHz": 52.6, "highest_NQR_line_MHz": 8.76}, "As1": {"Vzz_1e21_V_per_m2": -9.46, "asymmetry": 0.0, "Vzz_axis": "along c", "isotope": "75As", "quadrupole_coupling_size_MHz": 71.1, "highest_NQR_line_MHz": 35.6}, "As2": {"Vzz_1e21_V_per_m2": 2.91, "asymmetry": 0.43, "Vzz_axis": "along c (towards a neighbouring Pd)", "isotope": "75As", "quadrupole_coupling_size_MHz": 21.9, "highest_NQR_line_MHz": 11.3}}}, "ground_state": {"method": "r²SCAN", "program": "dft", "energy_above_hull_meV_per_atom": 39, "magnetic_order": "none"}, "notes_on_the_results": {"notes": ["In 10²¹ V/m², Vzz comes out as +0.68 (asymmetry 0.00) at Pd1, +0.44 (asymmetry 0.00) at Pd2 and −1.87 (asymmetry 0.02) at Pd3. That isn't given as a value, since it's what is left of large parts that cancel, on which our codes have disagreed.", "By Löwdin's projections, As1's p orbital along the axis of Vzz holds 1.29 electrons, and the two across it 1.13 each on average; As2's p orbital along the axis of Vzz holds 1.21 electrons, and the two across it 1.26 each on average. These counts move charge from anions to cations, so they compare only between sites with like neighbours, and to about 0.03 electron. In our tests an imbalance of under 0.2 electron followed the gradient poorly.", "At La and Ge, a coarser mesh of k-points may change the gradient by up to a quarter, or by 0.04 × 10²¹ V/m² where it is small."]}, "run_times": {"this_property": ["r²SCAN single point with electric field gradients (10 atoms, 2,028 k-points): 37 s on 16 vCPUs (AMD EPYC).", "r²SCAN single point with electric field gradients (10 atoms, 968 k-points): 60 s on 4 vCPUs (AMD EPYC).", "r²SCAN single point (10 atoms, 432 k-points): 32 s on 4 vCPUs (AMD EPYC).", "Together these used 16 vCPU-minutes."]}}